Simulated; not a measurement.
{"formula": "Na5BiO5", "space_group": "C2/m", "property": "band gap", "method": {"name": "HSE06, without phonons or spin–orbit coupling, but for the values that name the coupling", "program": "dft", "known_error": "In our tests on 150 semiconductors to which it gave 1 to 4 eV, HSE06 missed the measured gap by 0.3 eV on average, and was up to about 1 eV too narrow in ionic ones."}, "notes": ["The change that spin–orbit coupling makes to the gap is from HSE06 made self-consistent with it.", "Coordinates of k are in the reciprocal axes of the conventional cell."], "structure": {"cell": {"a": 10.842, "b": 4.522, "c": 6.501, "beta": 108.67}, "sites": [["Na", "2a", 0, 0, 0], ["Na", "4i", 0.3024, 0, 0.1735], ["Na", "4i", 0.321, 0, 0.6431], ["Bi", "2c", 0, 0, 0.5], ["O", "2d", 0, 0.5, 0.5], ["O", "4i", 0.1383, 0, 0.3378], ["O", "4i", 0.1495, 0, 0.8048]], "relaxed_in": "r²SCAN", "starting_structure": "a calculated one from the Materials Project"}, "values": {"band_gap_eV": 2.46, "gap_type": "indirect", "valence_top_at": "zone-boundary point k = (1, 0, 0)", "conduction_bottom_at": "Γ", "least_direct_gap_eV": 2.64, "least_direct_gap_at": "Γ", "band_gap_with_spin_orbit_eV": 2.48, "least_direct_gap_with_spin_orbit_eV": 2.67}, "ground_state": {"method": "r²SCAN", "program": "dft", "energy_above_hull_meV_per_atom": 0, "band_gap_eV": 1.54, "band_gap_with_spin_orbit_eV": 1.56, "magnetic_order": "none"}, "run_times": {"this_property": ["HSE06 single point with band energies, 2 runs (11 atoms): 5 s (30 k-points, bands at 2 k-points) and 12 s (60 k-points, bands at 4 k-points) on 16 vCPUs.", "HSE06+SOC single point with band energies (11 atoms, 30 k-points, bands at 2 k-points): 50 s on 16 vCPUs (AMD EPYC).", "Together these used 18 vCPU-minutes."]}}